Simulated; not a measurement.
{"material": "amorphous Hf₅₁Al₃₃Ta₁₆ oxide", "family": "amorphous high-κ oxides", "design": {"base": "Hf", "second": "Al", "second_percent": 33, "third": "Ta", "third_percent": 16, "fourth": null, "fourth_percent": 0, "nitrogen": 0}, "nominal_atomic_percent": {"Al": 11.32, "Hf": 17.5, "O": 65.69, "Ta": 5.49}, "method": "One cell of this glass, which learned potentials quenched from the melt and DFT then relaxed. One cell's values scatter about the glass's. Springs kept the hot anions from pairing. So fast a quench leaves more disorder than a real glass has, and the composition may really crystallise or unmix. VASP then calculated the cells in r²SCAN+rVV10 at one k-point, without spin. A cell counts as relaxed if no force is over 0.15 eV/Å. A learned potential proposes how the ions follow a strain or a field, and directions in which it slides are pinned. That can leave one cell's modulus a fifth too high. The moduli are Voigt's averages, an upper bound. Neighbours are counted within 1.32 times the cation's usual distance to its three nearest anions, and their means are over the cations. The mean bond length averages each kind of bond's median. The formation energy is from the elements' crystals and molecules, whose runs had their own cutoff and k-meshes, with no correction. The electrons' responses are plain r²SCAN's. The spectrum is of independent electrons on a finer mesh, with the empty bands raised by HSE06's shift. Tauc's line is fitted where α is 30,000 to 200,000 per cm, and no gap is given where it ends well below the cells' lowest transitions. The index is at 633 nm, from ε∞ in a finite field, with that spectrum's dispersion.", "check_against_measurements": {"summary": "Against measurements on dense films and bulk glasses of oxides and oxynitrides, this method's mean error, and its root-mean-square error in a change, were: density 1% low and 5% (45 cases); Young's modulus 18% low and 21% (29 cases); index 1% high and 3% (34 cases); dielectric constant κ 3% low and 37% (76 cases); Tauc gap 13% low and 23% (31 cases, and 1 with no value). Over amorphous materials of all sorts, they were 1% high and 2% for 50 bond lengths, and 1% high and 13% for 53 coordination numbers. No formation energy or thermal conductivity was compared.", "properties": {"density": {"bar": "met", "least_change_taken_as_resolved": "12%"}, "Young's modulus": {"bar": "missed, with an error in a change of 21% (23% among films), against a bar of 11% and 64% for predicting no change", "least_change_taken_as_resolved": "26%"}, "refractive index": {"bar": "missed, with an error in a change of 4.1% among films, against a bar of 3.5% and 19% for predicting no change", "least_change_taken_as_resolved": "7%"}, "dielectric constant κ": {"bar": "missed, with an error in a change of 37% (45% among films), against a bar of 15% and 90% for predicting no change", "least_change_taken_as_resolved": "57%"}, "Tauc gap": {"bar": "missed, with an error in a change of 23%, against a bar of 9% and 39% for predicting no change", "least_change_taken_as_resolved": "26%"}, "mean bond length": {"bar": "missed, with an error in a change of 2.7% among films, against a bar of 2% and 22% for predicting no change", "least_change_taken_as_resolved": "4%"}, "mean coordination number": {"bar": "missed, with an error in a change of 13% (15% among films), against a bar of 10% and 69% for predicting no change", "least_change_taken_as_resolved": "17%"}}}, "atoms_in_the_cell": {"Al": 11, "Hf": 17, "O": 63, "Ta": 5}, "density_g_per_cm3": 7.51, "youngs_modulus_gpa": 139.582, "mean_coordination": 5.667, "mean_bond_length_angstrom": 2.011, "formation_energy_ev_per_atom": -3.444, "static_dielectric_constant": 15.466, "refractive_index": 1.981, "tauc_gap_ev": 5.172, "bulk_modulus_gpa": 96.907, "shear_modulus_gpa": 55.392, "electronic_dielectric_constant": 3.815, "hse06_gap_between_levels_at_gamma_ev": 5.028, "failures": [], "structure_from_the_learned_potential": {"cubic_cell_side_angstrom": 10.543, "positions_angstrom": {"Al": [[9.278, 0.2, 1.171], [4.418, 8.877, 7.178], [8.318, 2.792, 2.499], [5.013, 7.255, 9.738], [7.485, 5.654, 8.908], [7.259, 8.378, 8.753], [5.344, 1.694, 10.066], [6.824, 1.475, 4.678], [6.259, 0.188, 2.218], [9.596, 8.266, 7.696], [2.926, 10.189, 4.895]], "Hf": [[6.073, 4.692, 1.382], [0.23, 4.837, 0.815], [0.045, 6.419, 5.504], [4.816, 5.284, 6.56], [7.236, 5.827, 4.301], [8.339, 3.41, 6.264], [1.625, 3.574, 5.859], [3.387, 10.02, 1.366], [3.133, 5.538, 3.845], [5.239, 8.12, 3.764], [3.368, 3.996, 9.969], [2.73, 6.905, 0.993], [1.287, 2.153, 2.057], [7.378, 0.419, 7.379], [2.14, 6.367, 7.919], [7.994, 7.448, 1.456], [3.975, 2.418, 3.705]], "O": [[6.277, 6.623, 2.458], [1.319, 0.016, 5.596], [4.38, 5.788, 0.151], [9.633, 9.796, 3.738], [1.771, 3.255, 0.397], [1.87, 2.7, 3.885], [10.057, 3.302, 2.065], [8.622, 7.24, 3.516], [5.289, 0.395, 0.688], [1.242, 5.107, 4.53], [8.994, 5.202, 5.357], [6.726, 2.046, 6.338], [9.205, 7.974, 5.976], [4.05, 8.864, 5.427], [0.321, 0.459, 1.932], [0.614, 0.013, 8.222], [3.566, 7.262, 2.861], [7.258, 5.71, 0.126], [9.626, 6.334, 1.154], [4.025, 8.36, 0.318], [6.776, 1.46, 9.076], [7.4, 4.357, 2.875], [6.732, 7.722, 5.132], [9.351, 8.993, 1.259], [5.108, 3.32, 0.216], [5.849, 1.688, 3.252], [7.824, 4.089, 8.221], [3.813, 7.622, 8.318], [3.225, 1.51, 2.053], [1.552, 8.496, 1.18], [4.742, 9.848, 2.875], [3.044, 6.315, 6.093], [8.962, 1.874, 7.724], [6.614, 4.606, 5.875], [3.474, 4.667, 8.083], [0.795, 5.069, 7.002], [1.892, 5.417, 2.046], [8.225, 2.455, 4.318], [2.223, 9.839, 3.247], [7.957, 0.962, 2.057], [3.68, 3.892, 5.349], [0.651, 7.613, 7.418], [8.559, 9.521, 8.436], [3.475, 10.242, 7.705], [10.347, 2.661, 5.766], [7.59, 3.121, 0.71], [6.84, 10.325, 5.174], [5.036, 6.107, 4.664], [9.047, 10.475, 6.12], [6.088, 9.256, 7.712], [0.777, 7.658, 4.006], [1.8, 5.817, 9.945], [4.361, 4.299, 2.74], [7.047, 9.111, 2.827], [6.576, 8.105, 10.307], [9.417, 1.193, 10.295], [3.816, 2.082, 9.145], [9.863, 3.968, 9.81], [1.673, 2.181, 7.429], [5.909, 6.261, 8.297], [2.302, 0.288, 10.414], [8.472, 7.056, 8.456], [3.852, 1.082, 5.096]], "Ta": [[0.541, 9.012, 2.765], [8.201, 9.001, 4.643], [0.072, 0.896, 6.622], [8.531, 2.673, 9.63], [2.376, 0.787, 8.638]]}}, "structure_relaxed_by_dft": {"cubic_cell_side_angstrom": 10.506, "positions_angstrom": {"Al": [[9.259, 0.2, 1.146], [4.373, 8.831, 7.151], [8.272, 2.772, 2.494], [5.06, 7.277, 9.739], [7.611, 5.638, 8.943], [7.198, 8.192, 8.632], [5.298, 1.69, 10.036], [6.769, 1.451, 4.674], [6.247, 0.173, 2.195], [9.642, 8.277, 7.735], [2.902, 10.159, 4.862]], "Hf": [[6.042, 4.675, 1.391], [0.217, 4.826, 0.806], [0.043, 6.411, 5.497], [4.768, 5.223, 6.452], [7.226, 5.808, 4.289], [8.287, 3.386, 6.241], [1.593, 3.542, 5.806], [3.366, 9.985, 1.365], [3.07, 5.561, 3.812], [5.228, 8.098, 3.754], [3.348, 3.982, 9.925], [2.741, 6.885, 0.954], [1.27, 2.137, 2.025], [7.299, 0.382, 7.382], [2.147, 6.335, 7.877], [7.956, 7.444, 1.429], [3.961, 2.42, 3.663]], "O": [[6.272, 6.605, 2.457], [1.299, 0.037, 5.558], [4.412, 5.781, 0.135], [9.621, 9.741, 3.748], [1.735, 3.237, 0.366], [1.863, 2.698, 3.846], [10.007, 3.294, 2.045], [8.623, 7.211, 3.548], [5.262, 0.384, 0.679], [1.194, 5.063, 4.504], [8.946, 5.184, 5.381], [6.674, 2.023, 6.327], [9.177, 7.953, 6.02], [4.009, 8.832, 5.404], [0.317, 0.44, 1.948], [0.561, 10.439, 8.172], [3.564, 7.257, 2.815], [7.276, 5.693, 0.173], [9.63, 6.347, 1.194], [4.033, 8.35, 0.294], [6.741, 1.482, 9.055], [7.364, 4.326, 2.884], [6.709, 7.677, 5.136], [9.355, 8.963, 1.256], [5.061, 3.303, 0.236], [5.832, 1.684, 3.221], [7.723, 4.066, 8.202], [3.842, 7.534, 8.275], [3.212, 1.51, 2.026], [1.566, 8.47, 1.144], [4.727, 9.825, 2.869], [2.999, 6.285, 6.02], [8.92, 1.867, 7.701], [6.568, 4.57, 5.839], [3.545, 4.668, 8.052], [0.809, 5.044, 6.977], [1.899, 5.393, 2.017], [8.176, 2.426, 4.308], [2.211, 9.796, 3.228], [7.936, 0.945, 2.035], [3.662, 3.876, 5.316], [0.719, 7.618, 7.363], [8.459, 9.449, 8.374], [3.399, 10.162, 7.709], [10.287, 2.65, 5.725], [7.534, 3.101, 0.717], [6.763, 10.259, 5.137], [5.006, 6.096, 4.622], [8.961, 10.448, 6.075], [6.02, 9.237, 7.691], [0.828, 7.611, 4.004], [1.818, 5.769, 9.895], [4.341, 4.302, 2.739], [7.035, 9.066, 2.813], [6.639, 8.14, 10.31], [9.428, 1.215, 10.252], [3.773, 2.061, 9.114], [9.765, 4.03, 9.748], [1.607, 2.167, 7.426], [6.13, 6.512, 8.335], [2.221, 0.312, 10.413], [8.644, 7.005, 8.532], [3.826, 1.094, 5.079]], "Ta": [[0.525, 8.952, 2.733], [8.181, 8.963, 4.662], [0.03, 0.888, 6.589], [8.472, 2.663, 9.593], [2.305, 0.768, 8.627]]}}, "run_times": ["melt and quench on the learned potential PET-MAD-S 1.6 (with VASP's single points, to correct its pressure), 6 runs (96 to 102 atoms): 4,691 to 6,670 s each on 4 vCPUs (AMD EPYC).", "r²SCAN+rVV10 relaxation in VASP, 6 runs (96 to 102 atoms): 321 to 570 s each on 16 vCPUs (AMD EPYC, Intel Xeon).", "r²SCAN response to a field in VASP, 4 runs (96 to 102 atoms): 928 to 1,344 s each on 16 vCPUs (AMD EPYC, Intel Xeon).", "r²SCAN+rVV10 force constants in VASP, 4 runs (96 to 102 atoms): 409 to 651 s each on 16 vCPUs (AMD EPYC, Intel Xeon).", "r²SCAN+rVV10 elastic constants in VASP, 6 runs (96 to 102 atoms): 895 to 1,391 s each on 16 vCPUs (AMD EPYC, Intel Xeon).", "HSE06 levels in VASP, 4 runs (96 to 102 atoms): 166 to 297 s each on 16 vCPUs (AMD EPYC, Intel Xeon).", "r²SCAN optical spectrum in VASP, 4 runs (96 to 102 atoms): 485 to 657 s each on 16 vCPUs (AMD EPYC, Intel Xeon)."]}